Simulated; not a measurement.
{"formula": "Sc2Ga3Al", "space_group": "Fmmm", "property": "optical response and colour of a metal", "method": {"name": "r²SCAN", "program": "dft", "known_error": "In our tests on 21 metals, its reflectance near 633 nm missed the measured one by 4 percentage points in the median, but by 19 to 28 in copper, TiN and AuAl₂, and in an earlier test by 38 in VN."}, "notes": ["The spectrum is that of independent particles, without local fields or spin–orbit coupling. The free electrons' damping isn't calculated, but taken as 0.1 eV. The transitions between bands are smeared by 0.1 eV, and their lifetimes, which would smooth peaks and dips, are left out.", "A reflectance is a flat surface's at normal incidence, and the colour is that of its mirror reflection in daylight. They and ε are means over polarisations. The film is free-standing and has that mean ε, and the sunlight is AM1.5G. The sphere is far smaller than the wavelength, and a value for a range is a mean over photon energy. The dip is the lowest clear local minimum from 390 to 750 nm, and its place is only rough.", "The lowest plasmon is taken as the first energy at which ε₁ rises through zero with an ε₂ under 2, or under 5 if that zero is sharp. The strongest peak of energy loss can lie far higher. Over 8 eV ε₁ often grazes zero, so the plasmon can be many eV wide, and another zero could have counted. Its energy hasn't been tested against measurement."], "structure": {"cell": {"a": 6.531, "b": 8.642, "c": 14.953}, "sites": [["Sc", "8f", 0.25, 0.25, 0.25], ["Sc", "8g", 0.2476, 0, 0], ["Ga", "8i", 0, 0, 0.1663], ["Ga", "16m", 0, 0.2499, 0.4169], ["Al", "8i", 0, 0, 0.3335]], "relaxed_in": "r²SCAN", "starting_structure": "a calculated one from the Alexandria database"}, "values": {"unscreened_plasma_energy_of_free_electrons_eV": 4.39, "least_unscreened_plasma_energy_over_polarisations_eV": 3.86, "polarisation_of_plasmon_and_onset": "along a", "lowest_plasmon_eV": 15.0, "interband_onset_eV": null, "reflectance_percent": {"450 nm": 55, "550 nm": 51, "633 nm": 55, "650 nm": 55}, "permittivity_at_633_nm": {"ε1": 2.1, "ε2": 22}, "dip_in_reflectance": {"wavelength_nm": 560, "reflectance_percent": 50}, "interband_ε2": {"0.5 eV": 19, "0.75 eV": 25, "1 eV": 31, "1.25 eV": 31, "1.5 eV": 27, "2 eV": 21, "3 eV": 18, "5 eV": 10}, "colour_CIELAB": {"L*": 77, "a*": 2, "b*": -2, "C*": 3}, "sunlight_absorbed_by_an_opaque_piece_percent": 43, "daylight_through_a_10_nm_film_percent": 21, "width_of_hyperbolic_range_eV": 0.0, "absorption_of_a_small_sphere_in_water_um2_per_um3": {"400 to 700 nm": 12, "700 to 1350 nm": 4.6}, "mean_interband_ε2_from_800_to_2500_nm": 27}, "ground_state": {"method": "r²SCAN", "program": "dft", "energy_above_hull_meV_per_atom": 16, "magnetic_order": "none"}, "notes_on_the_results": {"notes": ["The free electrons' plasma energy is 4.39 eV (5.2 along a, 3.9 along b and 3.9 along c). The plasmon is given for light polarised along a, where the crystal conducts best. That polarisation's ε₁ first rises through zero at 2.15 eV, but with an ε₂ of 15 that is too damped to count as a plasmon. The lowest zero that is sharp, or has little loss, is the plasmon at 15.00 eV.", "Up to 8 eV, the mean ε₂ of the transitions between bands has a local peak of 31 at 1.1 eV. For light polarised along a, the ε₂ of the transitions between bands is already over 1 at 0.3 eV, the lowest energy that is looked at, so no onset is given. A clear window, in which it stays under 1 just above the plasmon, is looked for only where the plasmon lies under 5 eV.", "At 633 nm, by axis, ε is −3.6 + 19i along a, 4.9 + 24i along b and 4.9 + 24i along c. Depending on the polarisation, it reflects 57% along a, 54% along b and 54% along c, a contrast of 3 points.", "The absorption of a small sphere of it in water has no strong, clear peak between 0.5 and 5 eV, but rises to 46 μm² per μm³ by 5 eV. The sphere's plasmon needs ε₁ near −3.5 and a small ε₂.", "From 0.64 eV to 2.14 eV, ε₁ is negative for one polarisation and positive for another, and that is the widest of several such stretches. But to count as hyperbolic it has to be larger in size than ε₂ in both, and no such range is 0.05 eV wide. Within that stretch it comes nearest at 0.87 eV, where ε is −11 + 29i along a, 11 + 33i along b and 12 + 33i along c."]}, "run_times": {"this_property": ["r²SCAN single point with independent-particle optics (12 atoms, 297 k-points, 149 bands, k·p interpolation between the k-points): 3.3 min on 4 vCPUs (AMD EPYC)."]}}